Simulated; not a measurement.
{"formula": "ScAuAl2", "space_group": "Cmcm", "property": "electric field gradients and quadrupole couplings", "method": {"name": "r²SCAN", "program": "dft", "known_error": "These runs use's own PAW data, which differ from the ground state's."}, "notes": ["The gradients are for atoms at rest. Vzz is the tensor's principal value of largest size. A coupling is the size of eQVzz/h, for the isotope's tabulated quadrupole moment Q (Stone, IAEA, INDC(NDS)-0833, 2021). A site's number counts its element's sites in the structure's order.", "Spin–orbit coupling is left out, which can move the gradients at and beside Au. In our tests it moved some heavy elements' by next to nothing, and Bi's in Bi₂Se₃ by over half."], "caution": "Some of these results are doubtful; see the notes after them.", "structure": {"cell": {"a": 3.367, "b": 19.584, "c": 4.375}, "sites": [["Sc", "4c", 0, 0.095, 0.25], ["Au", "4c", 0, 0.3372, 0.25], ["Al", "4c", 0, 0.4666, 0.25], ["Al", "4c", 0, 0.7347, 0.25]], "relaxed_in": "r²SCAN", "starting_structure": "a calculated one from the Alexandria database"}, "values": {"sites": {"Sc": {"Vzz_1e21_V_per_m2": -2.45, "asymmetry": 0.63, "isotope": "45Sc", "quadrupole_coupling_size_MHz": 13.0, "highest_NQR_line_MHz": 2.67}, "Au": {"Vzz_1e21_V_per_m2": 23.9, "asymmetry": 0.18, "Vzz_axis": "along a", "isotope": "197Au", "quadrupole_coupling_size_MHz": 316, "highest_NQR_line_MHz": 159}, "Al1": {"Vzz_1e21_V_per_m2": 2.7, "asymmetry": 0.53, "isotope": "27Al", "quadrupole_coupling_size_MHz": 9.55, "highest_NQR_line_MHz": 2.73}, "Al2": {"Vzz_1e21_V_per_m2": 2.1, "asymmetry": 0.34, "isotope": "27Al", "quadrupole_coupling_size_MHz": 7.43, "highest_NQR_line_MHz": 2.18}}}, "ground_state": {"method": "r²SCAN", "program": "dft", "energy_above_hull_meV_per_atom": 55, "magnetic_order": "none"}, "notes_on_the_results": {"notes": ["By Löwdin's projections in the DFT code, Au's d orbitals hold 9.55 electrons, and dxy + dx²−y² − (dxz + dyz)/2 − dz² is −0.08, with z along the axis of Vzz. These counts move charge from anions to cations, so they compare only between sites with like neighbours, and to about 0.03 electron. A positive imbalance makes Vzz more positive, but uneven p orbitals, which aren't counted, often outweigh it.", "The gradient at Au is less sure than the known error says. Those of linear gold(I) were 11 to 38% too small, and those of square-planar gold(III) up to 1.9 mm/s off, most of all where the measured one is near zero.", "At Sc, Al1 and Al2, a coarser mesh of k-points may change the gradient by up to a quarter, or by 0.04 × 10²¹ V/m² where it is small.", "The remaining notes are on the crystal's structure and ground state.", "Another structure of this formula, one from Alexandria in space group Cmcm too but with its atoms arranged differently, lies 50 meV per atom below the crystal."]}, "run_times": {"this_property": ["r²SCAN single point with electric field gradients (8 atoms, 2,750 k-points): 2.4 min on 4 vCPUs (Intel Xeon).", "r²SCAN single point with electric field gradients on a coarser k-mesh as a check (8 atoms, 1,280 k-points): 70 s on 4 vCPUs (Intel Xeon).", "r²SCAN single point (8 atoms, 640 k-points): 24 s on 4 vCPUs (Intel Xeon).", "Together these used 16 vCPU-minutes."]}}